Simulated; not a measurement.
{"title": "Selective deposition: binding and first reactions of Hf(NEtMe)₄ [tetrakis(ethylmethylamido)hafnium] on Si(100)-(2×1), with one H on each dimer atom", "notation": "A star marks what is bound to the surface. NEtMe is ethylmethylamido.", "series": [{"series": "Selective deposition: Hf(NEtMe)₄ [tetrakis(ethylmethylamido)hafnium] on each surface", "what_changes": "the surface"}, {"series": "Selective deposition: each precursor on Si(100)-(2×1), with one H on each dimer atom", "what_changes": "the precursor"}], "method": {"slab": "The slab was cut from the bulk crystal, with 7 atomic layers and an H-capped back. The lowest 2 layers and their H are held. For this record DFT relaxed all but the 32 held atoms of the slab's 80 (Si₅₆H₂₄), in a periodic cell of 10.87 by 10.87 Å at 90° (1.18 nm²) that is 32.5 Å high.", "dft": "Plane-wave PAW DFT, with a cutoff of 510 eV (around which the plane waves fade out), a 2×2 mesh of k-points shifted from Γ by 0.5 and 0.5 of a step, Gaussian smearing of 0.01 eV and a dipole correction. Each gas is one molecule in a box, at the same cutoff. Structures were converged on r²SCAN+rVV10's own forces, to 0.03 eV/Å unless a doubt says otherwise, by our optimiser, in which a learned potential only chooses the next point. Each energy is then a single point with a search for lower electronic states, magnetic ones included. The values in HSE06-D3(BJ), optB88-vdW, rev-vdW-DF2 and ωB97M-V are such single points on r²SCAN+rVV10's structures, and not those methods' own minima or saddles.", "search_for_poses": "Poses of the whole molecule were proposed by the learned potential PET-MAD-S 1.6.0 and another learned potential, from 240 starts and by brief heating. DFT relaxed 7 of the lowest. The bound state is the lowest that stayed whole, of those and of the reactions' own starts, and a lower one may exist.", "search_for_reactions": "The sorts of reaction were chosen by rule, from the molecule's groups and the face's sites. Each was searched with the potential PET-MAD (PET-MAD-S 1.6, learned from r²SCAN without spin), with D3(BJ) added, from many docked starts at a few sites of each kind and from the lowest poses, by climbing from half-made bonds and by driving them. A second search with a learned potential proposed further paths. DFT followed the likeliest paths of the likeliest sorts, going by their tops and by how firmly their products are held. A product is its own path's, and a lower one may lie at another site. A saddle has a negative curvature in DFT, and was followed down on both sides. No barrier was searched for between the gas, the bound state and a path's own start. A lower path, or another reaction altogether, may exist.", "warnings": "The optimiser's points go through the program's interface for dynamics, which can warn of a trajectory's energy whenever the search jumps to an unrelated structure. A real change of electronic state at a given structure shows against its single point, and is then listed as a doubt.", "states": "All of these are r²SCAN+rVV10's, unless a key names another method. An atom's number is its place in the cell, and a bonded neighbour is any atom within about 1.3 times the sum of the covalent radii, which at a saddle can be a mere contact. Energies count from the surface before the step, with any arriving gas far away. An imaginary wavenumber is from DFT's curvature along a direction that the optimiser's model gave, so its size is a lower limit. Bader's charges are left out where their basins were doubtful, and on a slab with covalent bonds between like atoms, where their signs can mislead. Löwdin's are on another scale, and are too positive by the electrons that their orbitals miss, as their mean shows. A slab's gap and edges are those of the whole thin slab at its k-points, surface states and underside included, so they aren't the material's own. Those points omit Γ, so they can overstate even the slab's gap, and serve only to compare states. Where a molecule has no bound empty level, its LUMO is a state of its box. The dipole is the whole cell's, and is positive where its positive end is on top. Lists of vibrations hold the other atoms still, and so can give a smaller imaginary one. Positions are those of the molecule and the atoms that hold it, with the vacuum along +z."}, "known_errors": ["This method's transition states missed our check against measurements: r²SCAN+rVV10 put 18 of 19, mostly of small molecules on silicon and metals, lower against the gas than experiments do, and was off by 0.38 eV on average (76% of their mean size, or 3.7 decades in a rate at 250 °C), and rev-vdW-DF2 by 0.30 eV (59%). A second check judged r²SCAN+rVV10's mean errors by pass marks that we fixed beforehand. Its measurements are mostly of small molecules, and its desorptions mostly of weakly bound ones, near 200 K. The 55 free-energy barriers to desorption from metals were 22% off, mostly too high, which passes, but is no better than guessing one value for all (rev-vdW-DF2 was 30% off, mostly too low, and misses). Without Au and Ag r²SCAN+rVV10's error is 32%, which would miss. The 31 on bare oxides and graphite were 18% off, which passes (rev-vdW-DF2 was 29% off, and misses). The 20 prefactors of desorption were 1.5 decades off, mostly too high, which only just passes, but is no better than guessing one value for all. The 16 free-energy barriers to a first reaction on metals were 26% off, mostly too low, which misses (rev-vdW-DF2 was 26% off, mostly too low, and misses). The 14 free-energy barriers to a layer's decomposition on metals were 51% off, mostly too high, which misses, and is no better than guessing one value for all (rev-vdW-DF2 was 50% off, and misses). The worst was four times too high, in a perfect layer that left its fragments no free site, and 3 more layers gave no value. The 10 chances that a precursor reacts at a collision were 4.2 decades off, too high in 8, which misses, and is no better than guessing one value for all (rev-vdW-DF2 was 4.0 decades off, too high in 8, and misses). About half of those references are our estimates from the dose that saturates a face, whereas the calculation is for its best site. The 12 chances that H₂ or CH₄ reacts at a collision with a metal were 1.6 decades off, too high in 12, which passes (rev-vdW-DF2 was 1.0 decades off, too high in 10, and passes). The 43 full layers' densities were 27% off, which misses. On metals the outcome was right for 42 of 43 molecules that react on heating, and 18 of 27 that leave whole, which misses. Another 5 of its slowest cases hadn't ended. No rate was checked for a precursor of Mo, Ru or Hf, on a native oxide, or for any precursor on a layer.", "In r²SCAN+rVV10, 39 bound states moved by 0.02 eV on average (1% of the binding), and by 0.2 eV at most. The tops of 34 fastest reactions moved by 0.11 eV (11% of the barrier): four were lower by 0.1 to 0.5 eV, and three were higher, the worst by 0.8 and 1.2 eV. Once a slower reaction's top fell by 0.5 eV, which made it the fastest. Both searches share their potentials and their rules for sites, so they can miss the same path.", "Outside the rates, energies are electronic ones, extrapolated to no smearing, with no zero-point, thermal or entropy terms and no spin–orbit coupling. They hold for this slab and coverage, and the slab's size wasn't varied for this case.", "The face is one ideal slab, without steps, defects or impurities other than any that its description names, and it carries one such molecule in each cell.", "These are calculated steps on ideal slabs, and no forecast of whether or where a film grows, even where the methods agree. A rule that we built on such steps called 22 of 50 published cases of selective deposition rightly (44%), where always saying “no selectivity” gets 25.", "Our H-terminated Si(100) is taken to keep all its H, but a dimer's loss of H₂ costs only 2.2 eV on average in r²SCAN+rVV10. So a hot face has some bare dimers, whose reactions are left out, and can outweigh those that are given."], "doubts": ["This is the flat monohydride, whereas a wafer that was last cleaned in HF is rougher and richer in H."], "binding": {"value": {"quantity": "adsorption energy, which is negative where it binds. With its sign turned it's the barrier to desorption, if none lies in the way of adsorption"}, "relaxed_poses_above_the_lowest_in_r²SCAN+rVV10_eV": "0.00, 0.01, 0.04, 0.04, 0.04, 0.45, 0.53. These are the relaxations' own energies, before any search for a lower magnetic state.", "held_by": "no bond or hydrogen bond, going by distances", "shortest_distances_Å": {"its N to the face's H": 2.64}, "states": {"the surface alone": {"bonded_neighbours_Å": {"Si53": "H77 1.49, Si44 2.36, Si45 2.36, Si50 2.41", "H73": "Si49 1.49"}, "loewdin_charges_e": {"Si53": 0.15, "H73": -0.04, "mean of all atoms": 0.04}, "gap_eV": {"r²SCAN+rVV10": 1.69}, "band_edges_from_the_vacuum_eV": {"r²SCAN+rVV10": {"highest_filled": -5.24, "lowest_empty": -3.56}}, "dipole_e_Å": 0.04}, "the free molecule": {"bonded_neighbours_Å": {"Hf81": "N96 2.03, N84 2.04, N120 2.05, N108 2.05", "N96": "C95 1.45, C97 1.45, Hf81 2.03", "H112": "C106 1.09"}, "loewdin_charges_e": {"Hf81": 1.3, "N96": -0.44, "H112": 0.21, "mean of all atoms": 0.03}, "homo_lumo_gap_eV": {"r²SCAN+rVV10": 4.32}}, "the bound molecule": {"bonded_neighbours_Å": {"Si53": "H77 1.49, Si44 2.36, Si45 2.36, Si50 2.40", "H73": "Si49 1.49", "Hf81": "N120 2.04, N84 2.05, N108 2.05, N96 2.05", "N96": "C97 1.45, C95 1.45, Hf81 2.05", "H112": "C106 1.09"}, "loewdin_charges_e": {"Si53": 0.14, "H73": -0.06, "Hf81": 1.3, "N96": -0.43, "H112": 0.17, "mean of all atoms": 0.03}, "gap_eV": {"r²SCAN+rVV10": 1.35}, "dipole_e_Å": 0.16}}, "vibrations": {"method": "r²SCAN+rVV10, harmonic, with imaginary wavenumbers written as negative", "moving_atoms": "C12H32HfN4", "zero_point_energy_less_the_reactants_eV": 0.02, "wavenumbers_per_cm": [3102, 3097, 3092, 3092, 3086, 3085, 3080, 3080, 3076, 3073, 3071, 3029, 3021, 3012, 3010, 3009, 3009, 2979, 2961, 2957, 2943, 2928, 2926, 2924, 2922, 2914, 2911, 2902, 2900, 2889, 2884, 2869, 1509, 1506, 1504, 1499, 1499, 1497, 1493, 1491, 1488, 1484, 1481, 1480, 1479, 1475, 1474, 1472, 1471, 1465, 1463, 1458, 1445, 1441, 1438, 1432, 1400, 1398, 1390, 1381, 1378, 1371, 1367, 1364, 1326, 1293, 1285, 1283, 1243, 1236, 1231, 1230, 1172, 1160, 1160, 1159, 1141, 1140, 1137, 1126, 1112, 1109, 1107, 1098, 1086, 1083, 1082, 1066, 1050, 1043, 1039, 987, 897, 891, 886, 885, 809, 808, 805, 795, 575, 523, 521, 517, 419, 407, 398, 392, 333, 317, 314, 302, 276, 265, 262, 255, 252, 249, 241, 233, 225, 212, 210, 200, 174, 170, 162, 146, 142, 125, 119, 112, 106, 99, 92, 78, 73, 69, 62, 59, 47, 41, 33, 29, 23, 15, 10]}, "positions_Å": "Si44 -4.15 4.16 13.71; Si45 -1.44 6.87 13.74; Si49 3.25 4.92 14.96; Si50 5.94 7.68 14.92; Si53 -3.25 5.96 14.95; H73 2.91 5.28 16.37; H77 -2.92 5.58 16.35; Hf81 1.97 5.58 19.75; C82 3.64 1.67 18.99; C83 2.91 2.87 18.38; N84 2.05 3.58 19.31; C85 0.93 2.79 19.78; H86 4.23 1.99 19.86; H87 2.95 0.90 19.32; H88 4.32 1.22 18.26; H89 2.32 2.51 17.52; H90 3.64 3.57 17.97; H91 0.22 3.42 20.33; H92 0.37 2.34 18.94; H93 1.23 1.98 20.45; C94 5.16 5.52 19.60; C95 4.66 6.45 18.50; N96 3.23 6.69 18.57; C97 2.84 7.84 17.77; H98 4.64 4.56 19.60; H99 5.03 5.97 20.59; H100 6.23 5.31 19.46; H101 5.20 7.40 18.57; H102 4.94 6.03 17.51; H103 1.78 8.06 17.91; H104 3.02 7.68 16.69; H105 3.42 8.74 18.05; C106 0.07 5.45 17.17; C107 -0.75 6.00 18.33; N108 0.05 6.26 19.51; C109 -0.75 6.88 20.54; H110 0.60 4.54 17.45; H111 0.80 6.19 16.83; H112 -0.57 5.20 16.32; H113 -1.26 6.92 18.01; H114 -1.56 5.28 18.57; H115 -0.16 7.05 21.44; H116 -1.61 6.25 20.82; H117 -1.16 7.85 20.21; C118 2.76 8.29 21.50; C119 2.71 7.08 22.42; N120 2.35 5.85 21.73; C121 2.32 4.74 22.66; H122 2.96 9.20 22.09; H123 1.81 8.44 20.98; H124 3.55 8.20 20.75; H125 1.98 7.27 23.22; H126 3.68 6.96 22.92; H127 1.60 4.91 23.47; H128 3.30 4.58 23.13; H129 2.05 3.81 22.16"}, "reactions": [{"sort": "exchange of its NEtMe with the face's Si–H", "equation": "Si–H* + Hf(NEtMe)₄ → Si–Hf(NEtMe)₃* + HNEtMe", "reacting_bonds": {"where_the_path's_search_began": "at a SiH bonded to three Si, with that group's own hydrogen", "bonds_to_form": ["H78–N120", "Hf81–Si54"], "bonds_to_break": ["Si54–H78"], "bonds_free_to_break_or_stay": ["Hf81–N120"]}, "outcome": "One saddle was found on the path.", "doubts": ["Some of these results are doubtful; see the notes after them."], "values": [{"quantity": "barrier, from the bound molecule to the highest saddle"}, {"quantity": "energy of the highest saddle, from the reactants apart", "eV": {"r²SCAN+rVV10": -0.24, "optB88-vdW": -0.45, "ωB97M-V": -0.15}, "agreement": "The slab's 5 methods with dispersion agree on the sign, and span 0.30 eV, or 125% of r²SCAN+rVV10's value."}, {"quantity": "reaction energy with all the products on the surface, from the reactants apart", "eV": {"r²SCAN+rVV10": -0.51, "optB88-vdW": -0.68, "ωB97M-V": -0.74}, "agreement": "The slab's 5 methods with dispersion agree on the sign, and span 0.37 eV, or 73% of r²SCAN+rVV10's value."}, {"quantity": "reaction energy with the by-product in the gas, from the reactants apart", "eV": {"r²SCAN+rVV10": -0.22, "optB88-vdW": -0.35, "ωB97M-V": -0.33}, "agreement": "The slab's 5 methods with dispersion agree on the sign, and span 0.32 eV, or 145% of r²SCAN+rVV10's value."}, {"quantity": "desorption energy of the by-product, which includes the surface's relaxation afterwards, with no barrier searched for"}], "notes": ["HSE06-D3(BJ)'s values are less sure, since the program warned of the saddle and the path's end (dispersion reference change)."], "states": [{"state": "the path's start", "is": "a minimum", "energy_eV": -0.68, "lengths_Å": {"H78–N120": 2.4, "Hf81–Si54": 4.88, "Si54–H78": 1.5, "Hf81–N120": 2.07}, "bonded_neighbours_Å": {"Si54": "H78 1.50, Si45 2.35, Si46 2.36, Si55 2.41", "H78": "Si54 1.50", "Hf81": "N84 2.02, N108 2.03, N96 2.04, N120 2.07", "N120": "C121 1.45, C119 1.45, Hf81 2.07"}, "loewdin_charges_e": {"Si54": 0.13, "H78": -0.05, "Hf81": 1.27, "N120": -0.46, "mean of all atoms": 0.04}, "gap_eV": {"r²SCAN+rVV10": 1.31}, "dipole_e_Å": 0.17}, {"state": "the saddle", "is": "a saddle", "energy_eV": -0.24, "lengths_Å": {"H78–N120": 1.33, "Hf81–Si54": 4.51, "Si54–H78": 1.82, "Hf81–N120": 2.18}, "angles_deg": {"Si54–H78–N120": 164, "Hf81–N120–H78": 106, "H78–Si54–Hf81": 19, "N120–Hf81–Si54": 39}, "imaginary_wavenumber_per_cm": 941, "bonded_neighbours_Å": {"Si54": "H78 1.82, Si45 2.37, Si46 2.37, Si55 2.42", "H78": "N120 1.33, Si54 1.82", "Hf81": "N108 2.00, N84 2.01, N96 2.02, N120 2.18, C109 2.77, C97 2.84", "N120": "H78 1.33, C121 1.47, C119 1.48, Hf81 2.18"}, "loewdin_charges_e": {"Si54": -0.18, "H78": 0.12, "Hf81": 1.28, "N120": -0.4, "mean of all atoms": 0.03}, "gap_eV": {"r²SCAN+rVV10": 1.59}, "dipole_e_Å": 0.98}, {"state": "the path's end", "is": "a minimum", "energy_eV": -0.51, "lengths_Å": {"H78–N120": 1.02, "Hf81–Si54": 3.21, "Si54–H78": 2.65, "Hf81–N120": 2.44}, "bonded_neighbours_Å": {"Si54": "Si45 2.40, Si46 2.42, Si55 2.44, Hf81 3.21", "H78": "N120 1.02", "Hf81": "N108 2.00, N84 2.02, N96 2.06, N120 2.44, C109 2.81, Si54 3.21", "N120": "H78 1.02, C121 1.47, C119 1.49, Hf81 2.44"}, "loewdin_charges_e": {"Si54": -0.34, "H78": 0.3, "Hf81": 1.25, "N120": -0.36, "mean of all atoms": 0.03}, "gap_eV": {"r²SCAN+rVV10": 1.66}, "dipole_e_Å": 0.8}, {"state": "the surface after the step", "is": "a minimum", "lengths_Å": {"Hf81–Si54": 2.78}, "bonded_neighbours_Å": {"Si54": "Si46 2.38, Si45 2.38, Si55 2.42, Hf81 2.78", "Hf81": "N108 2.01, N96 2.01, N84 2.01, C109 2.76, C97 2.82, Si54 2.78"}, "loewdin_charges_e": {"Si54": -0.29, "Hf81": 1.15, "mean of all atoms": 0.04}, "gap_eV": {"r²SCAN+rVV10": 1.68}, "band_edges_from_the_vacuum_eV": {"r²SCAN+rVV10": {"highest_filled": -4.37, "lowest_empty": -2.69}}, "dipole_e_Å": 0.61}, {"state": "the leaving gas", "is": "a molecule of C₃H₉N", "lengths_Å": {"H78–N120": 1.01}, "bonded_neighbours_Å": {"H78": "N120 1.01", "N120": "H78 1.01, C121 1.45, C119 1.45"}, "loewdin_charges_e": {"H78": 0.3, "N120": -0.41, "mean of all atoms": 0.04}, "homo_lumo_gap_eV": {"r²SCAN+rVV10": 5.16}}], "positions_Å": {"the saddle": "Si45 9.46 6.92 13.75; Si46 12.11 9.55 13.75; Si54 10.40 8.61 15.11; Si55 8.70 10.32 14.94; H78 10.86 8.32 16.85; Hf81 10.28 7.03 19.33; C82 7.60 9.76 21.08; C83 7.78 8.26 20.88; N84 8.51 7.91 19.68; C85 7.81 8.20 18.44; H86 8.58 10.26 21.12; H87 7.03 10.21 20.27; H88 7.08 9.97 22.01; H89 6.79 7.78 20.86; H90 8.32 7.84 21.74; H91 8.38 7.82 17.58; H92 6.83 7.71 18.41; H93 7.67 9.27 18.27; C94 11.37 4.41 21.53; C95 11.63 5.82 22.03; N96 11.16 6.85 21.13; C97 11.40 8.18 21.68; H98 11.89 4.23 20.58; H99 10.30 4.25 21.35; H100 11.72 3.68 22.25; H101 11.15 5.95 23.02; H102 12.71 5.95 22.21; H103 10.89 8.32 22.64; H104 11.02 8.95 21.00; H105 12.47 8.37 21.83; C106 7.77 4.47 19.06; C107 9.10 4.13 18.41; N108 10.06 5.20 18.54; C109 11.34 4.89 17.92; H110 7.31 5.33 18.57; H111 7.90 4.71 20.12; H112 7.08 3.63 18.97; H113 9.52 3.22 18.87; H114 8.95 3.88 17.35; H115 11.73 3.91 18.25; H116 12.10 5.63 18.18; H117 11.28 4.87 16.82; C118 13.78 8.01 18.82; C119 12.82 8.14 17.66; N120 11.41 8.39 18.05; C121 11.19 9.81 18.35; H122 14.79 7.83 18.45; H123 13.50 7.19 19.48; H124 13.81 8.93 19.42; H125 12.84 7.24 17.04; H126 13.14 8.96 17.00; H127 11.28 10.40 17.42; H128 11.92 10.20 19.06; H129 10.19 9.97 18.75", "the surface after the step": "Si45 9.45 6.92 13.77; Si46 12.11 9.56 13.76; Si54 10.38 8.66 15.12; Si55 8.68 10.37 14.92; Hf81 10.44 8.00 17.82; C82 8.60 11.36 19.49; C83 8.95 9.93 19.88; N84 8.97 9.00 18.77; C85 7.66 8.70 18.22; H86 9.32 11.75 18.76; H87 7.61 11.43 19.05; H88 8.62 12.01 20.37; H89 8.22 9.57 20.63; H90 9.93 9.91 20.36; H91 7.73 7.93 17.45; H92 6.98 8.31 19.00; H93 7.18 9.57 17.75; C94 13.29 6.50 19.43; C95 13.26 8.02 19.45; N96 12.15 8.57 18.70; C97 12.19 10.03 18.70; H98 13.44 6.13 18.41; H99 12.36 6.09 19.82; H100 14.12 6.13 20.04; H101 13.22 8.38 20.49; H102 14.20 8.41 19.03; H103 12.10 10.44 19.72; H104 11.37 10.45 18.10; H105 13.12 10.41 18.26; C106 8.46 5.61 19.76; C107 9.45 5.02 18.77; N108 10.15 6.02 18.02; C109 11.03 5.43 17.02; H110 7.64 6.11 19.24; H111 8.94 6.33 20.42; H112 8.02 4.82 20.38; H113 10.18 4.39 19.31; H114 8.92 4.34 18.08; H115 11.74 4.72 17.47; H116 11.63 6.20 16.51; H117 10.46 4.91 16.24"}, "notes_on_the_results": {"doubts": ["In the saddle the molecule comes within 2.9 Å of its periodic image, so the values are those of a crowded layer."]}}, {"sort": "a swap of its NEtMe for the hydrogen of the face's Si–H", "equation": "Si–H* + Hf(NEtMe)₄ → Si–NEtMe* + HfH(NEtMe)₃", "outcome": "The path that DFT followed, whose products are given, has its saddle 0.19 eV higher in r²SCAN+rVV10. Another proposed top converged to a lower conformer of that saddle, at the same site or an equivalent one. It wasn't followed down, and is given as an approximate top.", "doubts": ["Some of these results are doubtful; see the notes after them."], "values": [{"quantity": "barrier, from the bound molecule to the approximate top"}, {"quantity": "energy of the approximate top, from the reactants apart"}, {"quantity": "reaction energy with all the products on the surface, from the reactants apart", "eV": {"r²SCAN+rVV10": -0.44, "optB88-vdW": -0.72, "ωB97M-V": -0.81}, "agreement": "The slab's 5 methods with dispersion agree on the sign, and span 0.42 eV, or 95% of r²SCAN+rVV10's value."}, {"quantity": "reaction energy with the by-product in the gas, from the reactants apart", "eV": {"r²SCAN+rVV10": 0.4, "optB88-vdW": 0.35, "ωB97M-V": 0.28}, "agreement": "The slab's 5 methods with dispersion agree on the sign, and span 0.12 eV, or 30% of r²SCAN+rVV10's value."}, {"quantity": "desorption energy of the by-product, which includes the surface's relaxation afterwards, with no barrier searched for"}], "states": [{"state": "the approximate top", "lengths_Å": {"Si55–N84": 2.42, "Hf81–H79": 2.25, "Si55–H79": 1.53, "Hf81–N84": 2.2}, "bonded_neighbours_Å": {"Si55": "H79 1.53, Si54 2.42, Si47 2.43, Si42 2.46", "H79": "Si55 1.53, Hf81 2.25", "Hf81": "N96 2.03, N108 2.03, N120 2.03, N84 2.20, H79 2.25, C85 2.77", "N84": "C85 1.47, C83 1.47, Hf81 2.20"}, "loewdin_charges_e": {"Si55": 0.28, "H79": -0.14, "Hf81": 1.28, "N84": -0.45, "mean of all atoms": 0.03}, "gap_eV": {"r²SCAN+rVV10": 1.52}, "dipole_e_Å": 0.51}, {"state": "the path's end", "is": "a minimum", "energy_eV": -0.44, "lengths_Å": {"Si55–N84": 1.8, "Hf81–H79": 1.89, "Si55–H79": 2.67, "Hf81–N84": 2.94}, "bonded_neighbours_Å": {"Si55": "N84 1.80, Si42 2.37, Si47 2.40, Si54 2.41", "H79": "Hf81 1.89", "Hf81": "H79 1.89, N120 2.03, N96 2.04, N108 2.05", "N84": "C85 1.48, C83 1.48, Si55 1.80"}, "loewdin_charges_e": {"Si55": 0.46, "H79": -0.32, "Hf81": 1.19, "N84": -0.44, "mean of all atoms": 0.03}, "gap_eV": {"r²SCAN+rVV10": 1.63}, "dipole_e_Å": 0.41}, {"state": "the surface after the step", "is": "a minimum", "lengths_Å": {"Si55–N84": 1.73}, "bonded_neighbours_Å": {"Si55": "N84 1.73, Si42 2.36, Si47 2.38, Si54 2.41", "N84": "C85 1.46, C83 1.46, Si55 1.73"}, "loewdin_charges_e": {"Si55": 0.5, "N84": -0.45, "mean of all atoms": 0.04}, "gap_eV": {"r²SCAN+rVV10": 1.59}, "band_edges_from_the_vacuum_eV": {"r²SCAN+rVV10": {"highest_filled": -4.86, "lowest_empty": -3.27}}, "dipole_e_Å": 0.23}], "notes_on_the_results": {"doubts": ["Its saddle is DFT's version of a proposed path's top, and wasn't joined to the reactants and the product, so a higher one may lie on the way.", "In saddle 1 the molecule comes within 2.3 Å of its periodic image, so the values are those of a crowded layer."]}}, {"sort": "scission of its Hf–NEtMe bond", "equation": "Hf(NEtMe)₄ → Hf(NEtMe)₃* + NEtMe*, opening one of the face's Si–Si bonds", "reacting_bonds": {"where_the_path's_search_began": "with the molecule's Hf brought to a SiH bonded to three Si, and its N to a SiH bonded to three Si, across the bond between those", "bonds_to_form": ["Hf81–Si49", "N96–Si52"], "bonds_to_break": ["Hf81–N96", "Si49–Si52"]}, "outcome": "One saddle was found on the path. The product has a lower form, which a learned potential found and DFT relaxed, and the way to it wasn't calculated. The reaction energy is that form's.", "doubts": ["Some of these results are doubtful; see the notes after them."], "values": [{"quantity": "barrier, from the bound molecule to the highest saddle"}, {"quantity": "energy of the highest saddle, from the reactants apart", "eV": {"r²SCAN+rVV10": 0.46, "optB88-vdW": 0.18, "ωB97M-V": 0.25}, "agreement": "The slab's 5 methods with dispersion agree on the sign, and span 0.30 eV, or 65% of r²SCAN+rVV10's value."}, {"quantity": "reaction energy with all the products on the surface, from the reactants apart", "eV": {"r²SCAN+rVV10": -0.19, "optB88-vdW": -0.57, "ωB97M-V": -0.48}, "agreement": "The slab's 5 methods with dispersion agree on the sign, and span 0.38 eV, or 200% of r²SCAN+rVV10's value."}], "notes": ["Where two minima follow each other on the path, the saddle between them wasn't located. They can differ in conformation or in bonding."], "states": [{"state": "the saddle", "is": "a saddle", "energy_eV": 0.46, "lengths_Å": {"Hf81–Si49": 3.04, "N96–Si52": 1.88, "Hf81–N96": 2.5, "Si49–Si52": 2.91}, "angles_deg": {"N96–Hf81–Si49": 71, "Si52–Si49–Hf81": 81, "Hf81–N96–Si52": 124, "Si49–Si52–N96": 83}, "imaginary_wavenumber_per_cm": 55, "bonded_neighbours_Å": {"Si49": "H73 1.55, Si41 2.35, Si48 2.36, Si52 2.91, Hf81 3.04", "Si52": "H76 1.53, N96 1.88, Si43 2.35, Si44 2.38, Si49 2.91", "Hf81": "N84 2.02, N108 2.04, N120 2.06, N96 2.50, H73 2.28, Si49 3.04", "N96": "C97 1.48, C95 1.51, Si52 1.88, Hf81 2.50"}, "loewdin_charges_e": {"Si49": -0.16, "Si52": 0.45, "Hf81": 1.26, "N96": -0.44, "mean of all atoms": 0.03}, "gap_eV": {"r²SCAN+rVV10": 1.61}, "dipole_e_Å": 0.73, "other_bonds_since_the_reactants": "H73–Hf81 formed"}, {"state": "the settled product", "bonded_neighbours_Å": {"Si49": "H73 1.52, Si48 2.38, Si41 2.39, Hf81 2.83", "Si52": "H76 1.50, N96 1.73, Si44 2.35, Si43 2.38", "Hf81": "N84 2.01, N108 2.01, N120 2.01, C109 2.80, Si49 2.83", "N96": "C97 1.45, C95 1.46, Si52 1.73"}, "loewdin_charges_e": {"Si49": -0.25, "Si52": 0.59, "Hf81": 1.2, "N96": -0.46, "mean of all atoms": 0.03}, "gap_eV": {"r²SCAN+rVV10": 1.68}, "dipole_e_Å": 0.78}], "notes_on_the_results": {"doubts": ["In the saddle the molecule comes within 2.4 Å of its periodic image, so the values are those of a crowded layer."]}}], "rates": {"about": "Rates are by transition-state theory, from each named method's energies on r²SCAN+rVV10's structures, with a value for each temperature. The spread is the range of the methods' logarithms. rev-vdW-DF2 and optB88-vdW are close kin, so their agreement shows little. Gases are ideal, with their translation, rigid rotation, symmetry number and spin. Calculated vibrations are r²SCAN+rVV10's harmonic ones, of the whole molecule and of the surface's light atoms that it engages. A small imaginary one counts as real, and any under 50 cm⁻¹ is raised to that. Estimated vibrations come from a rule of ours, which turns a gas's rigid motions into soft vibrations and is fitted to calculated ones, so their prefactors are only typical ones. On 919 calculated states, most of them outside that fit, it misses the free energy's thermal part by 12% on average (about 13-fold in a rate at 280 °C), and by far more with bulky ligands, so it's shifted to match a like calculated state where there is one. Every site is taken to cover 0.2 nm², to match the calculated one, to ignore its neighbours and to trap each molecule that strikes it while it's empty. Desorption follows from that by detailed balance. “At once” marks a constant over kT/h, about 10¹³ s⁻¹, where this theory fails and no spread is given. A reaction's rate is how fast an unreacted site is converted for good, if that were its only reaction. A product can fall back until its by-product leaves, or until a further step uses it up, which is assumed to take a second. Only the time that a site spends unreacted is counted, so a rate can exceed that step's. The rate includes the wait for a molecule, so it can't exceed the collisions, and methods that all reach that limit may still differ on the barrier. Tunnelling, other conformers and a weakly bound molecule's free gliding are left out, so the spread isn't the whole error. These are single steps on an ideal face, and not rates of growth.", "celsius": [150, 250, 350, 450], "gas_pressure_Pa": 10, "log10_collisions_with_a_site_per_second": [4.1, 4.1, 4.0, 4.0], "the_whole_molecule": {"vibrations": "calculated", "entropy_of_adsorption_J_per_mol_K_at_250_C_and_1_bar": -226, "desorption": {"log10_rate_constant_per_second": {"r²SCAN+rVV10": [11.3, 12.9, "at once", "at once"], "optB88-vdW": [8.0, 10.2, 11.7, 12.8], "ωB97M-V": [8.8, 10.9, 12.3, "at once"], "spread": [3.7, null, null, null]}}, "log10_share_of_sites_taken_if_it_did_not_react": {"r²SCAN+rVV10": [-7.2, -8.8, -9.9, -10.7], "optB88-vdW": [-3.9, -6.2, -7.7, -8.8], "ωB97M-V": [-4.7, -6.9, -8.3, -9.3], "spread": [3.7, 3.0, 2.5, 2.2]}}, "reactions": [{"equation": "Si–H* + Hf(NEtMe)₄ → Si–Hf(NEtMe)₃* + HNEtMe", "vibrations": "calculated", "over_its_transition_state_from_the_bound_molecule": {"log10_rate_constant_per_second": {"r²SCAN+rVV10": [6.1, 7.4, 8.2, 8.9], "optB88-vdW": [5.4, 6.8, 7.8, 8.5], "ωB97M-V": [2.5, 4.5, 5.8, 6.8], "spread": [4.0, 3.2, 2.7, 2.3]}}, "log10_reverse_rate_constant_per_second": {"r²SCAN+rVV10": ["at once", "at once", "at once", "at once"], "optB88-vdW": ["at once", "at once", "at once", "at once"], "ωB97M-V": [10.3, 11.2, 11.9, 12.4]}, "desorption_of_its_by_product": "at once", "log10_chance_that_a_colliding_molecule_reacts_before_it_leaves": {"r²SCAN+rVV10": [-6.4, -6.8, -7.1, -7.3], "optB88-vdW": [-4.4, -5.2, -5.7, -6.1], "ωB97M-V": [-6.3, -6.4, -6.5, -6.5], "spread": [4.3, 3.6, 3.0, 2.6]}, "log10_rate_per_site_per_second_if_it_were_the_only_reaction": {"r²SCAN+rVV10": [-2.3, -2.8, -3.1, -3.3], "optB88-vdW": [-0.3, -1.1, -1.7, -2.1], "ωB97M-V": [-2.2, -2.4, -2.5, -2.5], "spread": [4.3, 3.6, 3.1, 2.6]}}, {"equation": "Si–H* + Hf(NEtMe)₄ → Si–NEtMe* + HfH(NEtMe)₃", "note": "An approximate top stands in for its transition state, so its rate is rough.", "vibrations": "calculated and estimated", "over_its_transition_state_from_the_bound_molecule": {"log10_rate_constant_per_second": {"r²SCAN+rVV10": [-1.2, 1.1, 2.7, 3.9], "optB88-vdW": [-1.0, 1.3, 2.9, 4.0], "ωB97M-V": [-1.9, 0.6, 2.3, 3.5], "spread": [1.0, 0.8, 0.6, 0.5]}}, "log10_rate_per_site_per_second_if_it_were_the_only_reaction": {"r²SCAN+rVV10": [-8.4, -7.7, -7.2, -6.9], "optB88-vdW": [-4.9, -4.9, -4.8, -4.8], "ωB97M-V": [-6.6, -6.3, -6.0, -5.8], "spread": [3.6, 2.9, 2.5, 2.1]}}, {"equation": "Hf(NEtMe)₄ → Hf(NEtMe)₃* + NEtMe*, opening one of the face's Si–Si bonds", "note": "By r²SCAN+rVV10 at 150 °C its product mostly falls back, so its rate rests on the assumed further step, and would be higher if that is quicker.", "vibrations": "calculated and estimated", "over_its_transition_state_from_the_bound_molecule": {"log10_rate_constant_per_second": {"r²SCAN+rVV10": [-2.9, 0.1, 2.2, 3.6], "optB88-vdW": [-2.8, 0.2, 2.2, 3.7], "ωB97M-V": [-2.8, 0.2, 2.2, 3.7], "spread": [0.2, 0.1, 0.2, 0.1]}}, "log10_rate_per_site_per_second_if_it_were_the_only_reaction": {"r²SCAN+rVV10": [-14.9, -15.1, -15.3, -15.4], "optB88-vdW": [-10.4, -11.5, -12.2, -12.7], "ωB97M-V": [-11.5, -12.4, -12.9, -13.4], "spread": [4.5, 3.6, 3.1, 2.7]}}]}, "run_times": ["placing of the adsorbate's starts, by geometry alone: 9 s on 4 vCPUs (Intel Xeon).", "relaxations with a learned potential, and not DFT, 2 runs (129 atoms): 1 to 62 s each on one shared H100.", "anneals by molecular dynamics, and relaxations with a learned potential, and not DFT, 4 runs (91 to 129 atoms): 30 to 72 s each on one shared H100.", "search for poses with the learned potential PET-MAD-S 1.6.0 and D3 (129 atoms): 1,377 s on 16 vCPUs (AMD EPYC).", "r²SCAN+rVV10 relaxation, with the learned potential PET-MAD choosing the steps, 19 runs (80 to 129 atoms): 35 to 166 s each on 16 vCPUs (AMD EPYC, Intel Xeon).", "r²SCAN+rVV10 single point, with a search for lower electronic states, 28 runs (80 to 129 atoms): 51 to 502 s each on 16 vCPUs (AMD EPYC, Intel Xeon).", "r²SCAN+rVV10 relaxation of a molecule in the DFT code, with the learned potential PET-MAD choosing the steps, 2 runs (38 to 49 atoms): 45 to 159 s each on 16 vCPUs (AMD EPYC, Intel Xeon).", "r²SCAN+rVV10 single point of a molecule in the DFT code, with a search for lower electronic states, 2 runs (38 to 49 atoms): 56 to 102 s each on 16 vCPUs (AMD EPYC, Intel Xeon).", "search for the step's paths with the learned potential PET-MAD and D3(BJ), 3 runs (129 atoms): 4,000 to 7,963 s each on 32 vCPUs (AMD EPYC, Intel Xeon).", "first guesses at the step's saddles with the learned potential PET-MAD and D3(BJ), 3 runs (129 atoms): 516 to 597 s each on 16 vCPUs (AMD EPYC, Intel Xeon).", "searches for saddles and their ends with a learned potential, and not DFT, 9 runs (129 atoms): 22 to 454 s each on one shared H100.", "turning groups about their bonds, with no energies, 3 runs: 2 to 3 s each on 4 vCPUs (Intel Xeon).", "checks of the proposed structures with the learned potential PET-MAD and D3(BJ), 3 runs (129 atoms): 198 to 528 s each on 8 vCPUs (AMD EPYC, Intel Xeon).", "r²SCAN+rVV10 search for saddles and their ends in the DFT code, with the learned potential PET-MAD choosing the steps, 3 runs (129 atoms): 2,352 to 13,144 s each on 32 vCPUs (AMD EPYC, Intel Xeon).", "r²SCAN+rVV10 relaxation of a molecule in the DFT code, with the learned potential PET-MAD choosing the steps (13 atoms): 66 s on 8 vCPUs (Intel Xeon).", "r²SCAN+rVV10 single point of a molecule in the DFT code, with a search for lower electronic states (13 atoms): 103 s on 8 vCPUs (Intel Xeon).", "rev-vdW-DF2 single point of a molecule in the DFT code, with a search for lower electronic states, 2 runs (38 to 49 atoms): 37 to 45 s each on 16 vCPUs (AMD EPYC).", "optB88-vdW single point of a molecule in the DFT code, with a search for lower electronic states, 2 runs (38 to 49 atoms): 45 to 61 s each on 16 vCPUs (AMD EPYC).", "HSE06-D3(BJ) single point of a molecule in the DFT code, with a search for lower electronic states, 2 runs (38 to 49 atoms): 81 to 106 s each on 16 vCPUs (AMD EPYC).", "ωB97M-V single point of a molecule in the DFT code, with a search for lower electronic states, 2 runs (38 to 49 atoms): 262 to 810 s each on 16 vCPUs (AMD EPYC, Intel Xeon).", "rev-vdW-DF2 single point of a molecule in the DFT code, with a search for lower electronic states (13 atoms): 26 s on 8 vCPUs (Intel Xeon).", "optB88-vdW single point of a molecule in the DFT code, with a search for lower electronic states (13 atoms): 27 s on 8 vCPUs (Intel Xeon).", "HSE06-D3(BJ) single point of a molecule in the DFT code, with a search for lower electronic states (13 atoms): 74 s on 8 vCPUs (Intel Xeon).", "ωB97M-V single point of a molecule in the DFT code, with a search for lower electronic states (13 atoms): 140 s on 8 vCPUs (Intel Xeon).", "rev-vdW-DF2 single point, with a search for lower electronic states, 4 runs (80 to 129 atoms): 32 to 184 s each on 16 vCPUs (AMD EPYC, Intel Xeon).", "optB88-vdW single point, with a search for lower electronic states, 4 runs (80 to 129 atoms): 35 to 69 s each on 16 vCPUs (AMD EPYC).", "HSE06-D3(BJ) single point, with a search for lower electronic states (80 atoms): 20 s on one H200.", "ωB97M-V single point, with a search for lower electronic states (80 atoms): 55 s on one H100.", "rev-vdW-DF2 single points on 4 structures in the DFT code, with a search for lower electronic states (129 atoms): 246 s on 16 vCPUs (AMD EPYC).", "optB88-vdW single points on 4 structures in the DFT code, with a search for lower electronic states (129 atoms): 356 s on 16 vCPUs (AMD EPYC).", "HSE06-D3(BJ) single points on 4 structures in the DFT code, with a search for lower electronic states (129 atoms): 3,284 s on 16 vCPUs (Intel Xeon).", "a run of the DFT code that needed more memory, 4 runs (129 atoms): 1,939 to 6,740 s each on 16 vCPUs (AMD EPYC, Intel Xeon).", "ωB97M-V single points on 4 structures in the DFT code, with a search for lower electronic states (129 atoms): 3,822 s on 32 vCPUs (AMD EPYC).", "rev-vdW-DF2 single points on 5 structures in the DFT code, with a search for lower electronic states (129 atoms): 989 s on 16 vCPUs (Intel Xeon).", "optB88-vdW single points on 5 structures in the DFT code, with a search for lower electronic states (129 atoms): 449 s on 16 vCPUs (AMD EPYC).", "HSE06-D3(BJ) single points on 5 structures in the DFT code, with a search for lower electronic states (129 atoms): 5,908 s on 16 vCPUs (Intel Xeon).", "ωB97M-V single points on 5 structures in the DFT code, with a search for lower electronic states (129 atoms): 8,936 s on 32 vCPUs (Intel Xeon).", "HSE06-D3(BJ) single point, with a search for lower electronic states, 3 runs (129 atoms): 391 to 591 s each on 16 vCPUs (AMD EPYC).", "ωB97M-V single point, with a search for lower electronic states, 2 runs (129 atoms): 1,679 to 3,910 s each on 16 vCPUs (AMD EPYC, Intel Xeon).", "rev-vdW-DF2 single points on 3 structures in the DFT code, with a search for lower electronic states (129 atoms): 173 s on 16 vCPUs (AMD EPYC).", "optB88-vdW single points on 3 structures in the DFT code, with a search for lower electronic states (129 atoms): 1,649 s on 16 vCPUs (Intel Xeon).", "HSE06-D3(BJ) single points on 3 structures in the DFT code, with a search for lower electronic states (129 atoms): 3,706 s on 16 vCPUs (Intel Xeon).", "ωB97M-V single points on 3 structures in the DFT code, with a search for lower electronic states (129 atoms): 6,932 s on 32 vCPUs (Intel Xeon).", "r²SCAN+rVV10 force constants by finite differences in the DFT code, 38 runs (49 to 129 atoms): 57 to 2,929 s each on 16 vCPUs (AMD EPYC, Intel Xeon).", "r²SCAN+rVV10 force constants by finite differences in the DFT code (13 atoms): 315 s on 8 vCPUs (AMD EPYC).", "ωB97M-V single point, with a search for lower electronic states (129 atoms): 2,985 s on 32 vCPUs (Intel Xeon)."]}